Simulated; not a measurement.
{"formula": "Mn2NiPtSb2", "space_group": "R3m", "property": "electric field gradients and quadrupole couplings", "method": {"name": "r²SCAN", "program": "our DFT code", "known_error": "These runs use our DFT code's usual PAW data, as the ground state did."}, "notes": ["The gradients are for atoms at rest. Vzz is the tensor's principal value of largest size. A coupling is the size of eQVzz/h, for the isotope's tabulated quadrupole moment Q (Stone, IAEA, INDC(NDS)-0833, 2021). A site's number counts its element's sites in the structure's order.", "Spin–orbit coupling is left out, which can move the gradients at and beside Pt and Sb. In our tests it moved some heavy elements' by next to nothing, and Bi's in Bi₂Se₃ by over half.", "We haven't compared a gradient at Pt with measurement, so the known error doesn't cover it.", "The gradients are those of the magnetic state, whose order, uneven filling of the orbitals or slight distortion can give a site a gradient or an asymmetry that the structure's symmetry forbids. Where it makes a site's atoms differ, the largest is given. An NQR line leaves out the hyperfine field of that order, which would split it.", "The remaining notes are on the crystal's structure and ground state.", "r²SCAN can give a metal moments that are too large, or that the real one lacks, and can choose the wrong order.", "r²SCAN's large moments on Mn made several metals' volumes over 5% too large in our tests."], "caution": "Some of these results are doubtful; see the notes after them.", "structure": {"cell": {"a": 4.27, "c": 21.103}, "sites": [["Mn", "3a", 0, 0, 0], ["Mn", "3a", 0, 0, 0.4919], ["Ni", "3a", 0, 0, 0.1198], ["Pt", "3a", 0, 0, 0.6207], ["Sb", "3a", 0, 0, 0.2395], ["Sb", "3a", 0, 0, 0.7492]], "relaxed_in": "r²SCAN", "starting_structure": "a calculated one from the Materials Project"}, "values": {"sites": {"Mn1": {"Vzz_1e21_V_per_m2": 0.25, "asymmetry": 0.0, "isotope": "55Mn", "quadrupole_coupling_size_MHz": 1.99, "highest_NQR_line_MHz": 0.596}, "Mn2": {"Vzz_1e21_V_per_m2": -0.36, "asymmetry": 0.0, "isotope": "55Mn", "quadrupole_coupling_size_MHz": 2.89, "highest_NQR_line_MHz": 0.867}, "Ni": {"Vzz_1e21_V_per_m2": -0.3, "asymmetry": 0.0, "isotope": "61Ni", "quadrupole_coupling_size_MHz": 1.19, "highest_NQR_line_MHz": 0.596}, "Pt": {"Vzz_1e21_V_per_m2": 0.01}, "Sb1": {"Vzz_1e21_V_per_m2": -5.93, "asymmetry": 0.0, "isotope": "121Sb", "quadrupole_coupling_size_MHz": 77.9, "highest_NQR_line_MHz": 23.4}, "Sb2": {"Vzz_1e21_V_per_m2": 6.03, "asymmetry": 0.0, "isotope": "121Sb", "quadrupole_coupling_size_MHz": 79.2, "highest_NQR_line_MHz": 23.8}}}, "ground_state": {"method": "r²SCAN", "program": "our DFT code", "energy_above_hull_meV_per_atom": 11, "magnetic_order": "ferromagnetic"}, "notes_on_the_results": {"notes": ["At Pt, a coarser mesh of k-points changes the gradient by 496%.", "By Löwdin's projections in our DFT code, Pt's d orbitals hold 9.12 electrons, and dxy + dx²−y² − (dxz + dyz)/2 − dz² is 0.00, with z along the axis of Vzz. These counts move charge from anions to cations, so they compare only between sites with like neighbours, and to about 0.03 electron. A positive imbalance makes Vzz more positive, but uneven p orbitals, which aren't counted, often outweigh it.", "The gradient at Pt is what is left of large parts that cancel.", "The gradient at Ni is less sure than the known error says. In our repeats of gradients over 0.3 × 10²¹ V/m² that passed our other checks, our DFT code's and VASP's sizes differed by over a quarter at 17 of 48 sites of Ni, against 4% of the sites of most other elements.", "At Mn1, Mn2, Ni, Sb1 and Sb2, a coarser mesh of k-points may change the gradient by up to a quarter, or by 0.04 × 10²¹ V/m² where it is small.", "At Pt the asymmetry comes out as 0.00, with Vzz along c (along its bonds to Mn and Sb). Only Vzz is given as a value, and it shows only that the gradient is near zero, since in a metal so small a one may be mostly the k-mesh's noise."]}, "run_times": {"this_property": ["Our DFT code, r²SCAN single point with electric field gradients (6 atoms, 4,000 k-points, spin-polarised): 97 s on 16 vCPUs (Intel Xeon).", "Our DFT code, r²SCAN single point with electric field gradients on a coarser k-mesh as a check (6 atoms, 1,728 k-points, spin-polarised): 2.0 min on 4 vCPUs (Intel Xeon).", "Our DFT code, r²SCAN single point (6 atoms, 864 k-points, spin-polarised): 1.9 min on 4 vCPUs (AMD EPYC).", "Together these used 41 vCPU-minutes."]}}